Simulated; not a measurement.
{"formula": "Na2WO4", "space_group": "Fd-3m", "property": "relaxed structure and ground state", "method": {"name": "r²SCAN", "program": "ABINIT 10.8.3", "in_general": "The crystal is relaxed with density functional theory in ABINIT, a plane-wave PAW code, using r²SCAN, a meta-GGA functional, with spin. DFT starts from a learned potential's guess (PET-MAD or PET-OMat) where that lies near the starting structure, and from the starting structure too where the guess goes far. A few collinear magnetic orders are tried wherever a moment survives, and the relaxation keeps the starting symmetry unless such an order lowers it. All this is at 0 K, for perfectly ordered crystals, without zero-point energy, spin–orbit coupling, a Hubbard U or long-range dispersion forces. ABINIT's PAW files are the JTH set, which was made with PBE.", "caveats": ["With this program's PAW files, the formation energies of some oxides, nitrides and fluorides lay 0.04 to 0.07 eV per atom from another program's in tests."]}, "values": {"volume_Å3_per_atom": 13.52, "density_g_per_cm3": 5.16, "formation_energy_eV_per_atom": -2.317, "band_gap_eV": 5.67, "least_direct_gap_eV": 5.7, "magnetic_order": "none"}, "structure": {"origin_choice": 2, "cell": {"a": 9.114}, "sites": [["Na", "16c", 0, 0, 0], ["W", "8b", 0.375, 0.375, 0.375], ["O", "32e", 0.2618, 0.2618, 0.2618]], "relaxed_in": "r²SCAN", "starting_structure": "a measured one from the Crystallography Open Database", "before_relaxation": {"space_group": "Fd-3m", "origin_choice": 2, "cell": {"a": 9.13}, "sites": [["Na", "16c", 0, 0, 0], ["W", "8b", 0.375, 0.375, 0.375], ["O", "32e", 0.2622, 0.2622, 0.2622]]}}, "measured": ["Measured at 298 K: a = 9.130 Å (Fortes, Acta Crystallographica E, 2015; COD 2240656). The relaxed volume is 0.5% smaller. In the measured cell, the relaxed fractional coordinates put every atom within 0.01 Å of its measured place."], "notes_on_the_results": {"notes": ["Relaxed Na₂WO₄: space group Fd-3m, 14 atoms in the primitive cell, 13.52 Å³ per atom, 5.16 g/cm³", "Neighbours: Na has 6 O at 2.39 Å [NaO₆ octahedron, angles 85 to 95°]. W has 4 O at 1.79 Å [WO₄ tetrahedron]. O has 1 W at 1.79 Å and 3 Na at 2.39 Å. The shortest Na–Na distance is 3.22 Å, Na–W 3.78 Å and W–W 3.95 Å.", "Formation energy: −2.317 eV per atom, from bcc Na (space group Im-3m), bcc W (space group Im-3m) and O₂ molecules.", "Magnetism: no moments survive from a start with parallel spins.", "Band gap (r²SCAN): 5.67 eV, indirect, from Γ to a point near k = (0.59, 0, 0). The least direct gap is 5.70 eV, at Γ. Here k is in the reciprocal axes of the conventional cell."]}, "run_times": {"this_calculation": ["ABINIT, r²SCAN single point, 2 runs (14 atoms): 1.9 min (3×3×3 k-mesh, spin-polarised, light settings) and 2.0 min (5×5×5 k-mesh) on 16 vCPUs (AMD EPYC).", "The learned potential PET-OMat, finite-difference Hessian to precondition DFT's relaxation (14 atoms): 9 s on 4 vCPUs (AMD EPYC).", "ABINIT, r²SCAN relaxation (14 atoms, 3×3×3 k-mesh, 3 steps): 4.4 min on 16 vCPUs (AMD EPYC).", "ABINIT, r²SCAN single point with band energies (14 atoms, 4×4×4 k-mesh, bands at 41 k-points): 2.7 min on 16 vCPUs (AMD EPYC).", "Together these used 3.0 vCPU-hours."]}}